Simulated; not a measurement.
{"formula": "C13H14ClN5", "space_group": "P-1", "property": "spin–orbit splittings at the band edges", "method": {"name": "r²SCAN with spin–orbit coupling", "program": "dft", "known_error": "In our tests on 11 semiconductors with no atom heavier than tellurium, r²SCAN's split-off energies were typically 5% under the measured ones (in Carrier and Wei, arXiv:cond-mat/0403409), while its gaps are usually too narrow, and its spin splittings have had only one test against measurement (Sakano et al., arXiv:1205.3005)."}, "notes": ["The bands, and so the gap, were made self-consistent with spin–orbit coupling, with no atom moved.", "The crystal has an inversion, which with time reversal keeps every level twofold, so no band's spins are split.", "Coordinates of k are in the reciprocal axes of the conventional cell.", "The remaining notes are on the crystal's structure and ground state.", "In a crystal of molecules, the gap in r²SCAN+rVV10 was typically 35 to 45% narrower than by G₀W₀ in our tests."], "values": {"r²SCAN_gap_without_the_coupling_eV": 2.4, "r²SCAN_gap_with_the_coupling_eV": 2.4, "valence_top_at": "zone-boundary point k = (0, 0, 0.5)", "conduction_bottom_at": "zone-boundary point k = (0, 0, 0.5)", "valence_spin_splitting_meV": 0, "valence_spin_splitting_coefficient_α_eV_Å": 0, "conduction_spin_splitting_meV": 0, "conduction_spin_splitting_coefficient_α_eV_Å": 0}, "structure": {"cell": {"a": 5.844, "b": 7.854, "c": 13.296, "alpha": 85.87, "beta": 83.64, "gamma": 76.68}, "sites": [["C", "2i", 0.0055, 0.4528, 0.3464], ["C", "2i", 0.0447, 0.0175, 0.6415], ["C", "2i", 0.0673, 0.4529, 0.7393], ["C", "2i", 0.0808, 0.091, 0.1931], ["C", "2i", 0.102, 0.9204, 0.7295], ["C", "2i", 0.1073, 0.5922, 0.188], ["C", "2i", 0.1788, 0.2214, 0.9208], ["C", "2i", 0.1894, 0.9001, 0.3702], ["C", "2i", 0.1973, 0.7228, 0.9179], ["C", "2i", 0.2239, 0.219, 0.0313], ["C", "2i", 0.2483, 0.4117, 0.3558], ["C", "2i", 0.2435, 0.7228, 0.0278], ["C", "2i", 0.3575, 0.9256, 0.2922], ["H", "2i", 0.1193, 0.5895, 0.5965], ["H", "2i", 0.183, 0.0277, 0.5814], ["H", "2i", 0.1934, 0.0873, 0.8982], ["H", "2i", 0.2138, 0.5879, 0.8964], ["H", "2i", 0.2531, 0.422, 0.7505], ["H", "2i", 0.2393, 0.8214, 0.4379], ["H", "2i", 0.2444, 0.3488, 0.0492], ["H", "2i", 0.2627, 0.8524, 0.0461], ["H", "2i", 0.2831, 0.8528, 0.7368], ["H", "2i", 0.3157, 0.2737, 0.875], ["H", "2i", 0.3346, 0.7742, 0.872], ["H", "2i", 0.3873, 0.1246, 0.0442], ["H", "2i", 0.4078, 0.6295, 0.0403], ["H", "2i", 0.456, 0.1309, 0.7015], ["N", "2i", 0.0343, 0.1703, 0.0992], ["N", "2i", 0.0551, 0.6725, 0.0959], ["N", "2i", 0.3082, 0.0187, 0.2061], ["N", "2i", 0.338, 0.5478, 0.2038], ["N", "2i", 0.4062, 0.4571, 0.2878], ["Cl", "2i", 0.3577, 0.2938, 0.4627]], "relaxed_in": "r²SCAN+rVV10", "starting_structure": "a measured one from the Crystallography Open Database"}, "ground_state": {"method": "r²SCAN+rVV10", "program": "dft", "energy_above_hull_meV_per_atom": 270, "magnetic_order": "none"}, "notes_on_the_results": {"notes": ["Without the coupling, neither edge is a threefold level that lies clear of the other bands, so no split-off energy is given.", "The remaining notes are on the crystal's structure and ground state.", "Its volume ends 6% smaller than in the measured structure from which it began. The calculation leaves out thermal and zero-point expansion."]}, "run_times": {"this_property": ["r²SCAN single point, 2 runs (66 atoms): 5 s (18 k-points) and 27 s (80 k-points) on 16 vCPUs.", "r²SCAN single point with band energies, 2 runs (66 atoms, 18 k-points): 8 s (bands at 24 k-points) and 19 s (bands at 109 k-points) on 16 vCPUs (AMD EPYC).", "r²SCAN+SOC single point with band energies (66 atoms, 18 k-points, with a search for the band edges over many further k-points): 38 s on 16 vCPUs (Intel Xeon).", "Together these used 26 vCPU-minutes."]}}